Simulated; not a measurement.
{"material": "amorphous Sb₁₇Se₈₃", "nominal_atomic_percent": {"Sb": 17.0, "Se": 83.0}, "how_its_cells_were_made": "A learned potential (a NEP) made 4 melts of about 100 atoms. Molecular dynamics on the forces of r²SCAN+rVV10, by our DFT code at Γ and a low cutoff, cooled them from 1200 to 300 K at 14 K/ps, under 0.3 GPa. The same functional and build, without spin, then relaxed each glass's atoms and volume at 0 K. The load was chosen to bring six trial glasses near their measured densities when a learned potential cooled them. So fast a quench leaves more disorder than a real glass has, and keeps some of its melt's bonds. The composition may really crystallise or unmix.", "cell": "Number 4 of 4. One cell's values scatter about the glass's.", "atoms_in_the_cell": {"Sb": 16, "Se": 81}, "structure": {"method": "A quench on DFT's forces, last relaxed in r²SCAN+rVV10 by our DFT code.", "cubic_cell_side_angstrom": 14.454, "positions_angstrom": {"Sb": [[13.96, 2.26, 1.81], [11.46, 3.32, 7.08], [6.66, 11.57, 11.0], [1.42, 5.82, 9.86], [3.27, 5.04, 13.36], [4.04, 6.56, 4.31], [4.78, 1.32, 9.26], [2.09, 10.12, 8.08], [10.91, 1.04, 4.22], [11.93, 13.32, 10.56], [1.69, 14.18, 8.43], [12.93, 13.54, 0.19], [8.92, 3.92, 13.42], [1.81, 8.62, 1.89], [2.81, 14.12, 0.58], [9.24, 12.74, 13.75]], "Se": [[13.25, 5.83, 1.91], [10.6, 0.08, 12.43], [3.78, 10.01, 6.08], [12.34, 9.74, 8.67], [4.08, 13.86, 5.27], [14.42, 11.18, 2.93], [10.03, 6.92, 6.18], [7.63, 1.74, 14.12], [6.83, 9.22, 3.96], [10.17, 10.58, 6.14], [2.32, 6.08, 2.4], [4.6, 12.19, 3.78], [6.98, 10.4, 8.71], [2.33, 8.39, 5.17], [7.84, 13.76, 10.25], [12.97, 1.88, 5.59], [0.99, 3.72, 8.27], [10.65, 1.24, 8.53], [8.91, 2.44, 9.62], [11.59, 5.86, 0.2], [13.82, 9.18, 10.44], [7.9, 6.09, 5.72], [13.71, 6.25, 7.01], [9.39, 8.51, 1.38], [10.86, 11.03, 3.99], [9.53, 3.14, 5.42], [3.3, 12.51, 13.0], [9.68, 12.87, 6.69], [10.98, 7.99, 14.08], [5.72, 13.35, 1.9], [13.24, 7.53, 5.13], [11.72, 2.4, 0.48], [1.1, 4.91, 6.26], [8.32, 6.48, 1.65], [13.19, 14.4, 2.83], [4.68, 5.92, 8.11], [10.17, 3.76, 11.15], [6.44, 6.44, 0.24], [13.98, 12.43, 11.96], [6.11, 3.28, 10.45], [13.89, 13.0, 7.86], [1.01, 0.58, 10.78], [7.25, 5.69, 12.57], [6.63, 4.73, 8.68], [6.47, 2.74, 6.08], [10.45, 6.58, 8.48], [3.36, 2.54, 2.13], [6.86, 8.36, 9.87], [1.0, 8.27, 13.87], [11.16, 11.5, 0.52], [2.86, 7.57, 12.64], [6.53, 8.04, 5.94], [5.19, 8.14, 2.58], [0.82, 4.66, 14.26], [5.47, 3.42, 2.67], [13.71, 9.0, 2.3], [10.65, 3.02, 2.53], [4.66, 7.59, 9.82], [6.75, 14.42, 8.28], [8.97, 12.33, 3.16], [6.5, 1.75, 3.96], [0.49, 11.43, 6.46], [0.53, 11.94, 0.78], [7.86, 12.79, 5.21], [10.34, 8.75, 9.36], [1.91, 0.06, 4.53], [6.13, 11.4, 0.7], [3.06, 12.13, 9.32], [5.96, 0.84, 12.69], [4.25, 2.45, 7.0], [11.96, 5.89, 3.92], [2.11, 2.37, 4.14], [0.66, 1.07, 14.19], [8.95, 10.82, 12.02], [3.84, 1.57, 13.4], [2.8, 4.05, 11.05], [12.86, 10.33, 12.26], [14.09, 3.76, 12.45], [3.98, 10.75, 14.38], [13.64, 5.69, 11.22], [13.23, 1.08, 10.0]]}}, "density": {"method": "The volume that r²SCAN+rVV10 gave in our DFT code, after its own quench.", "known_error": "It wasn't checked against measurements of glasses with Sb or Te.", "g_per_cm3": 4.59}, "thermal_conductivity": {"method": "Calculated by the harmonic theory of Allen and Feldman, in r²SCAN+rVV10 without spin, by our plane-wave PAW DFT code. That relaxed the cell's atoms again at its volume, to 0.003 eV/Å, and found its force constants by perturbation theory, at 300 eV and Γ. They were interpolated to 4×4×4 wavevectors, with the long-ranged forces of the Born charges. A mode's diffusivity sums its couplings to the others by the heat flux, and we gave that sum's delta function a Gaussian's standard deviation of 0.35 meV, which is four spacings of the lower half of the modes. The modes have Bose–Einstein statistics, and the structure is frozen at every temperature. Anharmonicity, the long free paths of sound waves, any electrons' heat and a film's interfaces are left out.", "known_error": "It usually reads low, and it failed its check on changes. For about 35 chalcogenide glasses and films at room temperature, it gave a median of about 0.75 of the measured value, and 0.6 to 1.15 for eight in ten. Most bulk selenides read about 0.7, as did Ge₂Sb₂Te₅, the best-measured film, while one laboratory's films and two Te-rich glasses mostly read high. It followed the changes among bulk Ge–Ga–Se glasses, but among like tellurides it did worse than assuming none. Other temperatures are unchecked, and many such glasses soften or crystallise below 600 K. Those checks were on cells that learned potentials had cooled, and none has tested cells that DFT cooled.", "at_300_k_w_per_m_k": 0.129, "along_x_y_and_z_at_300_k_w_per_m_k": [0.126, 0.121, 0.141], "by_temperature_w_per_m_k": {"100 K": 0.119, "150 K": 0.125, "200 K": 0.127, "250 K": 0.128, "300 K": 0.129, "400 K": 0.13, "500 K": 0.13, "600 K": 0.13}}, "dielectric_response": {"method": "Perturbation theory in r²SCAN+rVV10 by our DFT code, on one shifted k-point, with the ions' part from the harmonic modes at Γ. One soft mode can dominate that part in a cell.", "known_error": "These weren't checked against measurements, and defect levels in a quenched cell's gap can inflate them. In 99 chalcogenide cells the electronic constant was a median 6% above that of a method in VASP, and the static one 9%.", "electronic_dielectric_constant": 7.96, "static_dielectric_constant": 11.9, "mean_born_charges_e": {"Sb": 2.5, "Se": -0.49}}, "run_times": ["r²SCAN+rVV10 relaxation, perturbation theory with a field and Allen–Feldman sums in our DFT code (97 atoms): 2,805 s on 16 vCPUs (Intel Xeon)."]}